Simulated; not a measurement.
{"material": "amorphous SiO₂/largely crystalline HfO₂ with an oxide layer of 75% Ba and 25% Yb", "family": "dipole layers between amorphous silica and largely crystalline hafnia", "design": {"dopant": "Yb", "codopant": "Ba", "share": 75}, "added_cations_1e14_per_cm2": {"Ba": 5.44, "Yb": 1.81}, "method": "Learned potentials made this structure. NEP89 quenched the two films, and PET-MAD relaxed them, and then, with every mass set to 25 u, melted the middle of the stack at 5000 K, held it at 3200 K for 4.5 ps, cooled it to 1400 K in 9 ps and then to 100 K, and relaxed it. r²SCAN in VASP at 420 eV (PAW, Γ point, dipole correction) then relaxed it for up to 12 steps, towards 0.12 eV/Å. Atoms tagged 0 stayed where the potentials put them, and those tagged 2 moved as one body. A threshold shift is the vacuum step of a blank, which is the same stack with a layer of HfO₂, less this stack's. The learned potential is poor for open 4f shells, so it melted Lu in place of Yb, and only the DFT relaxation tells the two apart. There Yb is trivalent, with its 4f electrons held in the core, so their levels are left out of the gap. Our DFT code has no PAW file of Eu, Gd or Yb with 4f in the core, so VASP calculated these cells. The undoped ones are our DFT code's.", "check_against_measurements": "This method missed its check: for six elements, differences between mean shifts were 0.32 V off, where 0.25 was allowed and predicting no change gives 0.44. That supports a large change's direction, and not its size. The other quantities are unchecked. No measured shift was compared for Ba. No measured shift was compared for Yb.", "limits": "There is no silicon channel, gate metal or fixed charge, and the layer was put at the interface by hand. The potentials have no explicit long-range electrostatics. PET-MAD's energies favour large dipoles more than r²SCAN's do, so it probably exaggerates differences between layers. The slab's free faces can set its gap. The melt's height is fixed by an assumed volume for each oxide, which the added thickness mostly repeats.", "note": "This is one small glass. Its step scatters from glass to glass by 0.6 to 1.2 V, depending on the layer, so only the mean of many is a prediction. A state's shares are of its weight inside VASP's PAW spheres, and another division would give other shares.", "zero_of_the_shifts": "The blank only adds HfO₂ to HfO₂, which should shift nothing, yet its vacuum step lies 0.26 ± 0.05 V from that of the stack with no layer, for an unknown cause. So the zero of these shifts is unsure by about that much, and those from the blank were mostly more negative than the measured ones.", "threshold_shift_of_all_cells_V": {"mean": -1.179, "standard_error": 0.086, "cells": 127, "mean_from_the_stack_with_no_layer": -0.911}, "r2SCAN": {"vacuum_step_hafnia_less_silica_eV": -0.868, "slab_gap_eV": 4.007, "highest_filled_state_shares": {"O": 0.98, "Si": 0.01, "Hf": 0.0, "Yb": 0.0, "Ba": 0.01}, "lowest_empty_state_shares": {"O": 0.24, "Si": 0.01, "Hf": 0.21, "Yb": 0.46, "Ba": 0.07}, "threshold_shift_V": -0.828, "largest_force_left_eV_per_angstrom": 0.157, "dopants": {"Ba": {"effective_coordination_number": 5.49, "oxygen_bond_angstrom": 2.699, "share_of_its_oxygens_on_Si": 0.55, "share_of_its_oxygens_on_Hf": 0.48}, "Yb": {"effective_coordination_number": 5.36, "oxygen_bond_angstrom": 2.204, "share_of_its_oxygens_on_Si": 0.3, "share_of_its_oxygens_on_Hf": 0.7}}, "Si_O_Si_bridges": 42, "oxygens_on_one_Si": 12, "O_O_bonds": 0}, "structure_from_the_learned_potentials": {"cell_angstrom": [10.5, 10.5, 30.0], "elements": "O O O O O Si Si O O O O O O O Si O O Si O O O Si Si Si Si O O Si O O O Si O Si O O O O O O O Si O O O Si O Si O O Si Si O O Si O Si O O Si Si O O O Si O Si O O Si O Si O O O O Hf Hf O Hf Hf O O O O O O O O Hf O O Hf Hf O Hf O Hf Hf O O O Hf O Hf Hf O Hf O Hf O O O O Hf O Hf Hf O Hf O Hf O Hf O O O O O O O O O O O O O O O Hf Hf Hf O O Yb O Ba O O Yb Ba Ba Ba O Ba O O O Ba O O", "tags": "00010000110000011110000101110100111110010010011010111110110100111001111021121221221111122221212221111121122211212212122211121112221211222121211211111111111111111", "positions_angstrom": [[8.595, 2.858, 5.459], [7.49, 2.323, 7.769], [4.572, 2.184, 8.053], [5.684, 5.754, 11.3], [8.938, 7.068, 8.71], [7.246, 3.088, 6.36], [4.482, 1.883, 6.464], [7.182, 4.684, 6.642], [1.626, 1.432, 12.233], [4.593, 0.308, 9.79], [0.291, 10.341, 8.123], [3.583, 8.041, 6.007], [9.866, 8.601, 6.417], [5.073, 6.066, 6.571], [10.054, 2.414, 6.061], [7.492, 7.591, 10.8], [3.483, 7.074, 12.07], [4.677, 1.93, 9.729], [3.404, 2.597, 10.468], [5.875, 2.416, 5.78], [7.478, 7.368, 6.609], [3.532, 6.531, 6.611], [8.811, 2.454, 8.691], [4.171, 8.408, 11.429], [6.568, 6.095, 7.146], [10.226, 4.287, 12.02], [1.969, 0.691, 9.66], [4.698, 4.66, 14.163], [2.935, 6.519, 8.132], [3.432, 5.152, 10.211], [10.207, 0.818, 5.723], [3.209, 9.513, 6.594], [3.602, 4.771, 12.885], [6.583, 2.719, 18.705], [2.832, 5.198, 19.295], [3.905, 4.038, 15.409], [8.984, 1.133, 9.653], [2.65, 5.409, 5.797], [6.499, 6.269, 8.766], [5.85, 2.343, 10.831], [4.184, 0.282, 6.219], [2.167, 3.931, 6.338], [0.881, 5.395, 9.808], [8.343, 9.506, 8.236], [10.048, 2.59, 7.671], [6.191, 6.888, 10.186], [7.826, 2.56, 12.545], [9.527, 10.202, 9.133], [8.995, 3.793, 9.648], [0.786, 3.398, 5.635], [4.067, 5.619, 11.596], [1.954, 1.898, 10.771], [4.587, 9.577, 14.88], [2.894, 9.206, 10.9], [9.073, 7.61, 10.323], [2.064, 4.099, 7.973], [3.131, 10.114, 9.579], [0.802, 2.834, 10.148], [1.741, 9.798, 5.999], [10.433, 4.153, 10.439], [8.673, 8.107, 7.441], [3.147, 9.31, 8.197], [9.693, 9.173, 10.372], [5.246, 9.07, 12.39], [5.701, 9.864, 13.738], [3.262, 2.797, 5.934], [2.335, 5.307, 9.043], [4.966, 7.92, 10.093], [5.746, 0.962, 13.282], [6.267, 2.309, 12.465], [5.696, 3.552, 13.434], [0.245, 10.005, 6.533], [3.975, 2.719, 24.474], [5.289, 2.71, 20.979], [5.027, 6.253, 20.756], [1.533, 2.719, 24.535], [9.261, 0.851, 20.256], [2.683, 4.468, 24.109], [9.183, 7.968, 22.521], [8.341, 9.806, 16.017], [0.094, 6.217, 23.011], [9.224, 9.723, 24.471], [9.877, 7.553, 18.822], [7.428, 7.153, 16.875], [4.668, 8.913, 18.282], [2.661, 0.798, 19.124], [2.391, 3.101, 17.5], [9.223, 2.722, 24.473], [6.782, 2.72, 24.528], [2.682, 0.968, 24.108], [6.463, 0.97, 22.71], [9.791, 8.418, 16.022], [7.929, 4.47, 24.102], [4.229, 4.387, 20.469], [1.533, 9.716, 24.534], [0.096, 2.72, 23.005], [9.185, 0.976, 22.517], [1.47, 2.632, 19.17], [4.066, 1.139, 20.428], [7.878, 6.035, 20.437], [9.787, 6.852, 11.499], [10.494, 1.366, 18.68], [2.682, 7.967, 24.111], [4.934, 9.773, 20.788], [9.46, 6.596, 16.778], [5.344, 6.22, 23.001], [6.458, 4.47, 22.711], [7.929, 7.969, 24.103], [2.323, 7.891, 19.709], [6.744, 6.073, 18.57], [3.935, 0.97, 22.523], [1.2, 6.294, 17.231], [6.782, 6.221, 24.526], [3.976, 9.722, 24.48], [8.707, 8.046, 20.446], [3.934, 7.974, 22.524], [4.248, 8.018, 20.016], [7.932, 0.97, 24.1], [1.211, 0.969, 22.719], [0.098, 9.718, 23.004], [10.414, 6.139, 20.928], [9.166, 4.451, 20.279], [2.825, 2.855, 20.637], [5.345, 2.72, 23.002], [7.94, 2.683, 19.657], [0.269, 4.366, 19.039], [10.286, 2.659, 20.909], [1.209, 4.471, 22.723], [1.535, 6.218, 24.541], [3.978, 6.22, 24.477], [10.282, 9.676, 20.773], [6.783, 9.721, 24.529], [8.495, 10.257, 18.122], [5.634, 1.325, 18.956], [9.18, 4.476, 22.518], [3.931, 4.474, 22.521], [9.224, 6.219, 24.482], [7.749, 9.971, 20.53], [1.211, 7.964, 22.722], [6.543, 9.885, 18.775], [5.344, 9.721, 23.005], [1.095, 6.338, 19.29], [4.888, 6.318, 17.593], [6.46, 7.971, 22.712], [3.096, 5.073, 17.117], [6.424, 9.892, 16.76], [1.009, 9.587, 18.019], [8.465, 5.096, 18.125], [7.15, 9.34, 14.29], [5.483, 7.922, 16.164], [4.566, 1.507, 16.232], [9.345, 2.962, 16.652], [7.944, 5.231, 13.002], [9.249, 0.821, 15.291], [9.75, 0.997, 12.687], [6.816, 7.957, 19.416], [5.757, 4.144, 18.985], [5.409, 6.064, 14.506], [0.95, 6.125, 13.182], [6.853, 2.624, 17.137], [9.568, 5.449, 15.206]]}, "structure_after_r2SCAN": {"cell_angstrom": [10.5, 10.5, 30.0], "elements": "O O O O O Si Si O O O O O O O Si O O Si O O O Si Si Si Si O O Si O O O Si O Si O O O O O O O Si O O O Si O Si O O Si Si O O Si O Si O O Si Si O O O Si O Si O O Si O Si O O O O Hf Hf O Hf Hf O O O O O O O O Hf O O Hf Hf O Hf O Hf Hf O O O Hf O Hf Hf O Hf O Hf O O O O Hf O Hf Hf O Hf O Hf O Hf O O O O O O O O O O O O O O O Hf Hf Hf O O Yb O Ba O O Yb Ba Ba Ba O Ba O O O Ba O O", "tags": "00010000110000011110000101110100111110010010011010111110110100111001111021121221221111122221212221111121122211212212122211121112221211222121211211111111111111111", "positions_angstrom": [[8.595, 2.858, 5.459], [7.49, 2.323, 7.769], [4.572, 2.184, 8.053], [5.683, 5.743, 11.279], [8.938, 7.068, 8.71], [7.246, 3.088, 6.36], [4.482, 1.883, 6.464], [7.182, 4.684, 6.642], [1.699, 1.476, 12.296], [4.596, 0.245, 9.761], [0.291, 10.341, 8.123], [3.583, 8.041, 6.007], [9.866, 8.601, 6.417], [5.073, 6.066, 6.571], [10.054, 2.414, 6.061], [7.453, 7.646, 10.743], [3.473, 6.996, 12.06], [4.742, 1.861, 9.693], [3.531, 2.531, 10.53], [5.875, 2.416, 5.78], [7.478, 7.368, 6.609], [3.532, 6.531, 6.611], [8.811, 2.454, 8.691], [4.134, 8.312, 11.348], [6.568, 6.095, 7.146], [10.295, 4.292, 11.995], [1.977, 0.695, 9.724], [4.745, 4.359, 13.968], [2.935, 6.519, 8.132], [3.437, 5.09, 10.179], [10.207, 0.818, 5.723], [3.209, 9.513, 6.594], [3.596, 4.614, 12.785], [6.681, 2.176, 18.158], [2.805, 4.613, 18.882], [4.078, 3.546, 15.159], [8.999, 1.133, 9.646], [2.65, 5.409, 5.797], [6.499, 6.269, 8.766], [6.024, 2.209, 10.666], [4.184, 0.282, 6.219], [2.167, 3.931, 6.338], [0.877, 5.427, 9.781], [8.343, 9.506, 8.236], [10.048, 2.59, 7.671], [6.163, 6.892, 10.169], [7.947, 2.256, 12.499], [9.527, 10.202, 9.133], [9.039, 3.778, 9.66], [0.786, 3.398, 5.635], [4.069, 5.548, 11.564], [2.038, 1.92, 10.827], [4.761, 9.246, 14.6], [2.862, 9.154, 10.89], [9.045, 7.604, 10.319], [2.064, 4.099, 7.973], [3.115, 10.096, 9.586], [0.928, 2.878, 10.155], [1.741, 9.798, 5.999], [10.493, 4.152, 10.425], [8.673, 8.107, 7.441], [3.147, 9.31, 8.197], [9.698, 9.161, 10.362], [5.35, 8.944, 12.142], [5.844, 9.712, 13.483], [3.262, 2.797, 5.934], [2.335, 5.307, 9.043], [4.858, 7.805, 9.983], [5.699, 0.829, 13.098], [6.382, 2.111, 12.306], [5.799, 3.441, 13.114], [0.245, 10.005, 6.533], [4.048, 2.155, 23.922], [5.344, 2.147, 20.44], [5.153, 5.642, 20.212], [1.607, 2.154, 23.983], [9.321, 0.311, 19.705], [2.756, 3.903, 23.557], [9.256, 7.403, 21.968], [8.504, 9.446, 15.654], [0.168, 5.653, 22.458], [9.297, 9.158, 23.919], [9.901, 7.018, 18.339], [7.34, 6.5, 16.513], [4.661, 8.586, 17.749], [2.777, 0.35, 18.491], [2.335, 2.669, 16.987], [9.296, 2.158, 23.921], [6.855, 2.155, 23.976], [2.755, 0.403, 23.556], [6.536, 0.406, 22.158], [9.72, 7.884, 15.575], [8.002, 3.905, 23.55], [4.274, 3.805, 19.96], [1.606, 9.152, 23.981], [0.169, 2.155, 22.452], [9.259, 0.412, 21.965], [1.514, 2.142, 18.694], [4.13, 0.573, 19.884], [7.943, 5.538, 19.99], [9.735, 6.834, 11.5], [10.604, 0.838, 18.191], [2.755, 7.402, 23.558], [5.005, 9.206, 20.214], [9.331, 6.117, 16.453], [5.418, 5.656, 22.448], [6.532, 3.906, 22.159], [8.003, 7.404, 23.55], [2.408, 7.343, 19.16], [6.732, 5.509, 18.267], [4.008, 0.406, 21.971], [1.301, 5.823, 16.745], [6.856, 5.656, 23.974], [4.049, 9.158, 23.928], [8.732, 7.544, 19.972], [4.007, 7.409, 21.972], [4.349, 7.403, 19.343], [8.005, 0.406, 23.548], [1.284, 0.404, 22.167], [0.171, 9.153, 22.452], [10.487, 5.575, 20.404], [9.229, 3.916, 19.765], [2.894, 2.267, 20.138], [5.418, 2.155, 22.45], [7.991, 2.156, 19.173], [0.29, 3.862, 18.494], [10.368, 2.134, 20.361], [1.282, 3.906, 22.171], [1.608, 5.653, 23.989], [4.051, 5.656, 23.925], [10.338, 9.123, 20.224], [6.856, 9.156, 23.976], [8.584, 9.851, 17.784], [5.703, 0.813, 18.437], [9.253, 3.911, 21.966], [4.004, 3.909, 21.968], [9.297, 5.654, 23.93], [7.806, 9.42, 20.095], [1.284, 7.4, 22.17], [6.593, 9.397, 18.38], [5.417, 9.156, 22.453], [1.143, 5.829, 18.792], [4.784, 6.022, 17.532], [6.534, 7.406, 22.16], [3.125, 4.605, 16.743], [6.631, 9.247, 16.393], [1.095, 9.092, 17.556], [8.451, 4.539, 17.751], [7.392, 9.374, 13.86], [5.446, 7.522, 15.92], [4.4, 1.044, 15.942], [9.512, 2.568, 16.162], [7.991, 5.014, 12.793], [9.68, 0.327, 15.053], [9.857, 0.645, 12.521], [6.796, 7.453, 18.953], [5.76, 3.566, 18.4], [5.303, 5.792, 14.446], [0.91, 6.1, 13.267], [6.995, 2.035, 16.606], [9.578, 4.994, 14.904]]}, "run_times": ["melt and quench of 2 cells with the learned potential PET-MAD, 64 runs (161 atoms): 2,278 to 5,481 s each on 4 vCPUs (AMD EPYC, Intel Xeon).", "r²SCAN relaxation in VASP, 127 runs (161 atoms): 1,347 to 9,140 s each on 16 vCPUs (AMD EPYC, Intel Xeon).", "HSE06 single point in VASP, 4 runs (161 atoms): 1,898 to 2,344 s each on 16 vCPUs (AMD EPYC)."]}